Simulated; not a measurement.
{"formula": "LaSiAs3", "space_group": "Pna2_1", "property": "Bader charges", "method": {"name": "r²SCAN, with Bader's analysis of the density", "program": "our DFT code", "known_error": "In our tests on over 100 crystals, our DFT code's and VASP's mean charges of an element differed by 0.01 e in the median, and by about 0.3 e at most, in perchlorates, where our DFT code's match a calculation with all the electrons."}, "notes": ["Sites are numbered by element in the order of the structure's list, and are given only where an element's atoms differ by 0.05 e or more.", "A Bader charge is not an oxidation state: in a salt it's usually smaller, and in an alloy it also counts how the atoms share the space.", "Our own script averages the atoms' charges, and gives any maximum of the density on a bond between two like atoms of a non-metal or metalloid to those atoms."], "caution": "The crystal's structure or ground state is in some doubt; see the notes after the results.", "values": {"mean_charges_e": {"La": 1.69, "Si": 1.38, "As": -1.02}, "charges_of_unlike_sites_e": {"As1": -1.27, "As2": -1.2, "As3": -1.31, "As4": -1.24, "As5": -0.56, "As6": -0.56}, "mean_basin_volumes_Å3": {"La": 22.4, "Si": 12.6, "As": 29.0}}, "structure": {"cell": {"a": 6.126, "b": 26.546, "c": 5.998}, "sites": [["La", "4a", 0.0185, 0.091, 0.0006], ["La", "4a", 0.0192, 0.4026, 0.5], ["Si", "4a", 0.0642, 0.7942, 0.0808], ["Si", "4a", 0.1101, 0.2916, 0.0789], ["As", "4a", 0.0128, 0.3736, 0.998], ["As", "4a", 0.0234, 0.7888, 0.4718], ["As", "4a", 0.0227, 0.1233, 0.4979], ["As", "4a", 0.0714, 0.2851, 0.4704], ["As", "4a", 0.1993, 0.5021, 0.2139], ["As", "4a", 0.2011, 0.5021, 0.7936]], "relaxed_in": "r²SCAN", "starting_structure": "a calculated one from the Materials Project"}, "ground_state": {"method": "r²SCAN", "program": "our DFT code", "energy_above_hull_meV_per_atom": 5, "magnetic_order": "none"}, "notes_on_the_results": {"notes": ["The remaining notes are on the crystal's structure and ground state.", "Learned potentials relaxed some other structures of this formula and put them higher, and DFT didn't calculate them, so one may still be lower.", "In r²SCAN, a gap as narrow as this crystal's is often half the real one, or less."]}, "run_times": {"this_property": ["Our DFT code, r²SCAN single point with Bader charges (40 atoms, 40 k-points): 64 s on 16 vCPUs (AMD EPYC)."]}}